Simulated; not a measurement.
{"formula": "Ti6ZnIn3", "space_group": "P2_1/m", "property": "Bader charges", "method": {"name": "r²SCAN, with Bader's analysis of the density", "program": "our DFT code", "known_error": "In our tests on over 100 crystals, our DFT code's and VASP's mean charges of an element differed by 0.01 e in the median, and by about 0.3 e at most, in perchlorates, where our DFT code's match a calculation with all the electrons."}, "notes": ["Sites are numbered by element in the order of the structure's list, and are given only where an element's atoms differ by 0.05 e or more.", "A Bader charge is not an oxidation state: in a salt it's usually smaller, and in an alloy it also counts how the atoms share the space.", "Our own script averages the atoms' charges, and gives any maximum of the density on a bond between two like atoms of a non-metal or metalloid to those atoms.", "Electrons between the atoms, as in an electride, count as an atom's unless the density has a maximum there.", "The remaining notes are on the crystal's structure and ground state.", "r²SCAN can give a metal moments that are too large, or that the real one lacks, and can choose the wrong order."], "structure": {"cell": {"a": 7.99, "b": 4.732, "c": 10.519, "beta": 113.62}, "sites": [["Ti", "2e", 0.063, 0.25, 0.3555], ["Ti", "2e", 0.1531, 0.25, 0.6605], ["Ti", "2e", 0.2412, 0.25, 0.9553], ["Ti", "2e", 0.4589, 0.25, 0.5638], ["Ti", "2e", 0.6871, 0.25, 0.1727], ["Ti", "2e", 0.8742, 0.25, 0.7746], ["Zn", "2e", 0.968, 0.25, 0.0639], ["In", "2e", 0.3621, 0.25, 0.2635], ["In", "2e", 0.5514, 0.25, 0.8714], ["In", "2e", 0.771, 0.25, 0.4715]], "relaxed_in": "r²SCAN", "starting_structure": "a calculated one from the Alexandria database"}, "values": {"mean_charges_e": {"Ti": 0.67, "Zn": -0.8, "In": -1.06}, "charges_of_unlike_sites_e": {"Ti1": 0.66, "Ti2": 0.53, "Ti3": 0.72, "Ti4": 0.76, "Ti5": 0.61, "Ti6": 0.71, "In1": -0.92, "In2": -0.94, "In3": -1.32}, "mean_basin_volumes_Å3": {"Ti": 14.5, "Zn": 19.2, "In": 25.3}}, "ground_state": {"method": "r²SCAN", "program": "our DFT code", "energy_above_hull_meV_per_atom": 41, "magnetic_order": "antiferromagnetic"}, "run_times": {"this_property": ["Our DFT code, r²SCAN single point with Bader charges (40 atoms, 140 k-points, spin-polarised): 5.4 min on 16 vCPUs (AMD EPYC)."]}}